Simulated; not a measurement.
{"property": "core-level binding energies and their shifts (XPS)", "surface": "bare Ru(0001)", "species": "SF6 (sulfur hexafluoride), after a reaction on the surface. It is split into F3S (bonded to the surface's Ru) and 3 × F (bonded to the surface's Ru). Within the adsorbate 3 S–F bonds opened.", "structure_from": "r²SCAN+rVV10 in our DFT code relaxed it, after a search with a learned potential. That search was for the whole adsorbate and met this product on the way, so other products may lie lower, and the barrier to it wasn't calculated. In that functional it lies at -4.27 eV from the clean slab and the free adsorbate.", "series": ["Core levels of the products of the adsorption of fluorinating gases on bare Ru(0001), changing the gas", "Core levels of the products of the adsorption of compounds of S on bare Ru(0001), changing the ligands", "Core levels of the products of the adsorption of the compounds MF6 on bare Ru(0001), changing the central atom M", "Core levels of the products of the adsorption of SF6 on the close-packed faces of bare metals, changing the metal", "Core levels of the products of the adsorption of SF6 on the metals, nitrides and oxides that meet in selective deposition, changing the surface", "Core levels of the products of the adsorption of SF6 on Ru(0001), changing how the surface is ended"], "slab": "The slab was cut from the bulk crystal, with 4 atomic layers. The lowest 2 are held at the bulk's places. Here its cell has 64 Ru, S and 6 F in all, on 1.01 nm², which makes 0.99 of the added species per nm².", "definition": "A binding energy is the energy that takes one electron out of that atom's core shell, with the other electrons relaxed and the nuclei held, as in the main line of an X-ray photoelectron spectrum (XPS). It counts from the Fermi level. For a shift from a gas, the clean face's work function is added. A shift is this line less the other, so that a positive one is a higher binding energy. Its initial-state part is the change in the depth of the shell's Kohn–Sham level without a hole, and its final-state part is the rest, which is negative where the hole is better screened. Satellites, multiplets and vibrations are left out.", "method": "Plane-wave PAW DFT in VASP 6.6.1, in r²SCAN, RPBE and PBEsol, all on that one structure, with a cutoff of 450 eV, real-space projectors, Gaussian smearing of 0.15 eV, a shifted 3×3 mesh, and the Coulomb kernel cut off across the vacuum. The PAW files are Ru, S_GW and F. Each energy is the difference of two self-consistent total energies, with and without the hole (ΔSCF). The hole is spherical and has no spin, and the rest of the core is frozen. The runs have no spin. The electron goes to the Fermi level. Our own classical correction, for a charge and its mirror image with the calculated dipole, takes out the repulsion of the hole's periodic images. Charges are Bader's, from critic2, and count the hole's own. They're only a rough guide to a shift, since a hole makes its atom's basin swell, and the border between two atoms of one element moves easily. So a species' gain of Bader electrons overstates what the hole draws from the slab, most of all where its atom is bonded to the surface. A bond here is a distance within about 0.4 Å of the sum of two covalent radii.", "scale": "The calculation gives only differences, so each functional is made to match one measured line of each element, which no shift depends on: S 2p3/2 at 170.2 eV in H2S gas (as given by Jolly, 1980); F 1s at 694.31 eV in HF gas (as given by Beach, 1985); Ru 3d5/2 at 280 eV from the Fermi level in ruthenium (as given by the X-Ray Data Booklet).", "known_errors": "Our lab check was on faces of metals, clean and with atoms or small molecules. r²SCAN missed 19 measured shifts of the substrate's own top atoms by 0.07 eV on average, or 20% of their mean size (RPBE by 0.06 eV and PBEsol by 0.06 eV), and by 0.1 at most, and had the right sign in 15 of the 15 of 0.2 eV or more. It missed 34 binding energies by 0.20 eV on average, or 0.05% (RPBE by 0.26 eV and PBEsol by 0.27 eV), and by 0.7 at most. In a change of those from one species or surface to another it missed by 0.29 eV, or 23% of the changes' mean size. That met our own marks. It had no case like this one, with such a species on this sort of substrate, so these values' errors may be larger. On the molecules by which we chose the PAW files, r²SCAN's shifts differed on average from those of all-electron PySCF, whose whole core relaxes, by 0.29 eV for S (6%; 6 molecules; 0.05 eV in the final-state part alone), 0.03 eV for F (3%; 8 molecules; 0.01 eV in the final-state part alone) and 0.34 eV for Ru (5%; 3 molecules; 0.07 eV in the final-state part alone). In tests on Al, Cu or Ru, a line moved by 0.02 eV on average and 0.07 at most with the holes twice as far apart, at the same coverage (6 holes, in PBEsol); by 0.01 eV on average and 0.02 at most with a finer k-mesh (6 holes, in PBEsol); by 0.04 eV on average and 0.14 at most with a cutoff of 600 eV and exact projectors (6 holes, in r²SCAN). At the top of a tall species the holes' distance moved one by 0.11 eV. No thicker slab of a metal was tested. No shift of a surface species from a free molecule was checked against measurements, and such a one also has the error of the face's vacuum level. The lines are for this coverage, and include the field of the species in the other cells. In three PBEsol tests outside metals, a quarter of the coverage moved a line by 0.14 to 0.37 eV, or 14 to 27% of the species' change to the vacuum level. A line also depends on its structure: bonds 0.02 Å shorter moved one molecule's Hf 4f by 0.22 eV.", "substrate": {"about": "Its own lines are of a hole in a supercell of 96 atoms of the bulk crystal, at the slab's calculated lattice. The scales' crystals have lattices of their own, so even a pure metal's line can differ a little from the one that sets its scale.", "binding_energy_eV": {"Ru 3d5/2": {"r²SCAN": 279.99, "RPBE": 280.0, "PBEsol": 279.99}}, "clean_face's_work_function_eV": {"r²SCAN": 5.05, "RPBE": 4.87, "PBEsol": 5.17}, "work_function_with_the_species_in_r²SCAN_eV": 5.38}, "lines": [{"line": "S 2p3/2", "atom": "S1", "which_is": "S in F3S, bonded to 3 F, and to Ru of the surface", "atoms_like_it_with_itself": 1, "bond_lengths_ang": {"F": [1.58, 1.59, 1.59], "surface Ru": [2.01]}, "height_over_the_clean_face's_outermost_heavy_atom_ang": 2.2, "binding_energy_eV": {"r²SCAN": 167.18, "RPBE": 167.0, "PBEsol": 166.99}, "shifts": [{"from": "free SF6's S bonded to 6 F", "eV": {"r²SCAN": -7.86, "RPBE": -7.7, "PBEsol": -7.4}, "initial-state_part_in_r²SCAN_eV": -3.6, "final-state_part_in_r²SCAN_eV": -4.26}], "in_r²SCAN": {"bader_charge_without_and_with_the_hole_e": [2.01, 1.32], "species'_gain_of_bader_electrons_with_the_hole": 1.1, "correction_for_the_hole's_images_already_included_eV": 0.0}}, {"line": "F 1s", "atom": "F2", "which_is": "F, bonded to 3 Ru of the surface", "atoms_like_it_with_itself": 3, "bond_lengths_ang": {"surface Ru": [2.21, 2.28, 2.28]}, "height_over_the_clean_face's_outermost_heavy_atom_ang": 1.7, "binding_energy_eV": {"r²SCAN": 683.14, "RPBE": 683.15, "PBEsol": 683.28}, "shifts": [{"from": "free SF6's F bonded to S", "eV": {"r²SCAN": -6.69, "RPBE": -6.57, "PBEsol": -6.34}, "initial-state_part_in_r²SCAN_eV": -2.14, "final-state_part_in_r²SCAN_eV": -4.55}], "in_r²SCAN": {"bader_charge_without_and_with_the_hole_e": [-0.66, -0.05], "species'_gain_of_bader_electrons_with_the_hole": 0.47, "correction_for_the_hole's_images_already_included_eV": -0.01}}, {"line": "F 1s", "atom": "F3", "which_is": "F in F3S, bonded to S", "atoms_like_it_with_itself": 3, "bond_lengths_ang": {"S": [1.59]}, "height_over_the_clean_face's_outermost_heavy_atom_ang": 3.1, "binding_energy_eV": {"r²SCAN": 686.09, "RPBE": 685.99, "PBEsol": 686.04}, "shifts": [{"from": "free SF6's F bonded to S", "eV": {"r²SCAN": -3.74, "RPBE": -3.74, "PBEsol": -3.58}, "initial-state_part_in_r²SCAN_eV": -0.09, "final-state_part_in_r²SCAN_eV": -3.65}], "in_r²SCAN": {"bader_charge_without_and_with_the_hole_e": [-0.67, 0.01], "species'_gain_of_bader_electrons_with_the_hole": 0.79, "correction_for_the_hole's_images_already_included_eV": -0.04}}, {"line": "Ru 3d5/2", "atom": "Ru4", "which_is": "surface Ru bonded to 9 Ru, and to S of the species", "atoms_like_it_with_itself": 1, "bond_lengths_ang": {"Ru": "2.74 to 2.77", "species S": [2.01]}, "height_over_the_clean_face's_outermost_heavy_atom_ang": 0.2, "binding_energy_eV": {"r²SCAN": 280.04, "RPBE": 280.0, "PBEsol": 279.98}, "shifts": [{"from": "the substrate's own line", "eV": {"r²SCAN": 0.04, "RPBE": 0.01, "PBEsol": -0.01}, "initial-state_part_in_r²SCAN_eV": -0.2, "final-state_part_in_r²SCAN_eV": 0.24}], "in_r²SCAN": {"bader_charge_without_and_with_the_hole_e": [-0.01, -0.32], "correction_for_the_hole's_images_already_included_eV": 0.0}}, {"line": "Ru 3d5/2", "atom": "Ru5", "which_is": "surface Ru bonded to 9 Ru, and to F of the species", "atoms_like_it_with_itself": 9, "bond_lengths_ang": {"Ru": "2.55 to 2.78", "species F": [2.28]}, "height_over_the_clean_face's_outermost_heavy_atom_ang": 0.0, "binding_energy_eV": {"r²SCAN": 279.74, "RPBE": 279.75, "PBEsol": 279.78}, "shifts": [{"from": "the substrate's own line", "eV": {"r²SCAN": -0.25, "RPBE": -0.25, "PBEsol": -0.22}, "initial-state_part_in_r²SCAN_eV": -0.18, "final-state_part_in_r²SCAN_eV": -0.07}], "in_r²SCAN": {"bader_charge_without_and_with_the_hole_e": [0.15, -0.14], "range_of_the_like_atoms'_initial-state_shifts_from_this_one_eV": [0.0, 0.05], "correction_for_the_hole's_images_already_included_eV": 0.0}}], "agreement_of_the_functionals": {"shifts_whose_sign_they_agree_on": 4, "shifts_whose_sign_they_disagree_on": 0, "other_shifts_within_0.1_eV_of_zero_in_one_or_more": 1, "their_mean_span": "0.21 eV, or 6% of the shifts' mean size"}, "clean_face's_top_atoms'_binding_energies_in_r²SCAN_eV": ["Ru bonded to 9 Ru, 0.0 Å deep: 279.65", "Ru bonded to 12 Ru, 2.0 Å deep: 280.16"], "structure": {"about": "In Å, with z along the outward normal. The atoms with lines are numbered, and the rest of the species and the slab's nearest atoms follow.", "cell_ang": [[10.788, 0.0, 0.0], [-5.394, 9.343, 0.0], [0.0, 0.0, 20.0]], "atoms": ["S1 0.00 0.00 0.00", "F2 -2.74 1.58 -0.58", "F3 -0.01 1.32 0.88", "Ru4 0.00 0.00 -2.01", "Ru5 1.34 -2.38 -2.24", "F 2.72 1.58 -0.58", "F 1.14 -0.65 0.89", "F -1.14 -0.66 0.89", "F -0.01 -3.15 -0.58", "Ru -4.00 2.31 -2.24", "Ru 4.01 2.31 -2.24", "Ru 0.00 -4.63 -2.24", "Ru 1.40 2.34 -2.24", "Ru -1.33 -2.39 -2.24", "Ru -1.39 2.34 -2.24", "Ru 2.73 0.03 -2.24", "Ru -2.73 0.03 -2.24", "Ru 1.36 -3.90 -4.29", "Ru 2.69 -1.56 -4.25", "Ru 0.01 -1.56 -4.31", "Ru 2.74 -4.65 -2.26", "Ru 4.07 -2.35 -2.24", "Ru -1.33 0.77 -4.31", "Ru 1.35 0.77 -4.31", "Ru -2.72 -4.66 -2.26", "Ru 5.40 -0.05 -2.26"]}, "run_times": ["the ground state of a slab in VASP, in PBEsol and then RPBE and then r²SCAN (71 atoms): 1,150 s on 16 vCPUs (Intel Xeon).", "a core hole of a slab in VASP, in PBEsol and then RPBE and then r²SCAN, 5 runs (71 atoms): 1,147 to 3,063 s each on 16 vCPUs (AMD EPYC)."]}